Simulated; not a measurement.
{"reaction": "Ru(CO)4(SMe2) → Ru(CO)3(SMe2) + CO", "what": "Loss of CO from tetracarbonyl(dimethyl sulfide)ruthenium as a neutral molecule, in the gas", "ligands": {"CO": "carbonyl", "SMe2": "dimethyl sulfide"}, "about": "Each species is calculated as one uncharged molecule in vacuum, in its lowest form found, whatever its form in a real solid, liquid or vapour. Molecules are chosen to fill series, and some have never been made.", "series": ["Loss of CO from Ru(CO)4Z (Z neutral) as a neutral molecule, in the gas"], "method": {"program": "The DFT code, in Gaussian basis sets, with all electrons and scalar relativity (X2C).", "structures": "Shapes, conformers and spins were searched with the learned potential OrbMol-v2. The lowest few of each spin were then relaxed in PBE0-D3(BJ), which also gave the harmonic vibrations. That used x2c-TZVPPall on C and H, and the energies' basis on other atoms.", "energies": "Single points on those structures, each with a search for lower electronic states, in x2c-TZVPPall (quadruple zeta from K on) with added diffuse functions, and with no counterpoise correction. Open shells are unrestricted, and so is a singlet where that lowers it. Each species has the spin that is lowest in ωB97M-V, which is the main method. ωB97M(2) is a double hybrid. Its second-order term can fail badly for a partly filled d shell, above all in the first row.", "CCSD(T)": "On restricted Hartree–Fock orbitals, in x2c-TZVPPall, plus MP2's change on going to x2c-QZVPPall with added diffuse functions. Hf to Hg instead have cc-pwCVTZ-PP and cc-pwCVQZ-PP, with core potentials. The valence is correlated, with any shells just under it, and the rest is frozen. It isn't extrapolated to a complete basis.", "thermal_terms": "An ideal gas at 1 bar, of rigid rotors with PBE0-D3(BJ)'s unscaled harmonic vibrations. The entropy of modes under about 100 cm⁻¹ is damped by Grimme's formula. Only one conformer counts, so entropies and free energies of floppy molecules are rough. All the methods share these terms, and the spin–orbit shift.", "charges_and_bond_orders": "Intrinsic charges and spin populations come from the DFT code's own form of intrinsic atomic orbitals, and bond orders are Wiberg–Mayer indices in similar orbitals.", "spin_orbit_coupling": "Its shift is that of self-consistent two-component PBE0, in a triple-zeta basis with spin–orbit core potentials on heavy atoms. A light degenerate radical has its first-order lowering instead, and a free F, Cl or Br atom has its hydride's shift plus that lowering (an atom's from the DFT code's built-in PBE atom)."}, "check_against_measurements": "On 25 measured binding enthalpies of neutral ligands (mostly CO on transition metals, and amines and ethers on group 13), ωB97M-V is off by a mean of 13 kJ/mol (12%), and misses the marks that were set beforehand. Its changes between like molecules are 52% off, and 23 of the 27 clear ones have the right sign. The other methods' mean errors are PBE0-D3(BJ) 14% (a miss), r²SCAN-D4 17% (a miss), ωB97M(2) 27% (a miss), CCSD(T) 9.9% on 18. CCSD(T)'s leaves out 2 cases with a free Cu atom or opposed spins, withheld by a rule made after this check showed that such values can be far off.", "check_of_the_search": "Of 139 random reactions that were searched again, with 2.5 times the effort and other random starts, 0 of 263 species and 2 of 32 saddles came out over 4 kJ/mol lower. The largest fall in a barrier was 41 kJ/mol (13%). The reaction enthalpies moved by a mean of 0.1 kJ/mol (0.04%). That leaves out 1 whose repeat hadn't ended.", "products_less_reactants": {"enthalpy_at_298_K_kJ_per_mol": {"ωB97M-V": 113.0, "PBE0-D3(BJ)": 127.8, "r²SCAN-D4": 132.7, "ωB97M(2)": 122.0, "CCSD(T)": 108.6}, "agreement": "The 5 values agree on its sign. They span 24 kJ/mol, or 21% of ωB97M-V's.", "its_parts_kJ_per_mol": {"ωB97M-V electronic energy": 118.3, "spin–orbit shift": 0.0, "PBE0-D3(BJ) zero-point energy": -7.4, "heating to 298 K": 2.1}, "PBE0-D3(BJ)_entropy_at_298_K_J_per_mol_K": 152, "ωB97M-V_Gibbs_energy_at_1_bar_kJ_per_mol": {"298 K": 68, "500 K": 36, "700 K": 4}, "D3(BJ)_dispersion's_part_of_PBE0's_value_kJ_per_mol": 12.2}, "the_broken_bond_in_PBE0-D3(BJ)": {"ligand": "CO", "distances_Å": {"Ru–C": 1.934}, "bond_order": 0.82, "relaxed_force_constant_N_per_m": 232, "ligand's_intrinsic_charge_e": -0.22, "ligand's_Bader_charge_e": -0.23, "electronic_energy_to_part_the_unrelaxed_fragments_kJ_per_mol": 188, "their_relaxation_afterwards_kJ_per_mol": {"the rest": -53, "the ligand": -2}}, "ceilings_on_the_rate": {"method": "A rough ceiling, as no path was searched: the equilibrium constant, times the rate at which the two products would rejoin if every collision of hard spheres 5 Å across did so, and at most kT/h. A barrier to rejoining, a change of spin or the need to line up makes the real rate lower, perhaps by powers of ten. It's the forward rate alone, in the high-pressure limit, so a small molecule at a reactor's pressure can be far slower, and a surface far faster. The rates aren't checked against measurements, and an error of 10 kJ/mol changes one 8-fold at 300 °C. The methods share their entropies, whose error can be tenfold too, and isn't in the spread.", "200 °C": {"log10_of_the_rate_per_s": {"ωB97M-V": 5.5, "PBE0-D3(BJ)": 3.8, "r²SCAN-D4": 3.3, "ωB97M(2)": 4.5, "CCSD(T)": 6.0}, "spread_across_methods_in_powers_of_ten": 2.7, "in_ωB97M-V": {"set_by": "the products' parting", "ΔH_kJ_per_mol": 112, "log10_of_the_prefactor_of_exp(−ΔH/RT)_per_s": 17.8}}, "300 °C": {"log10_of_the_rate_per_s": {"ωB97M-V": 7.6, "PBE0-D3(BJ)": 6.3, "r²SCAN-D4": 5.8, "ωB97M(2)": 6.8, "CCSD(T)": 8.0}, "spread_across_methods_in_powers_of_ten": 2.2, "in_ωB97M-V": {"set_by": "the products' parting", "ΔH_kJ_per_mol": 111, "log10_of_the_prefactor_of_exp(−ΔH/RT)_per_s": 17.7}}, "400 °C": {"log10_of_the_rate_per_s": {"ωB97M-V": 9.2, "PBE0-D3(BJ)": 8.0, "r²SCAN-D4": 7.6, "ωB97M(2)": 8.5, "CCSD(T)": 9.5}, "spread_across_methods_in_powers_of_ten": 1.9, "in_ωB97M-V": {"set_by": "the products' parting", "ΔH_kJ_per_mol": 109, "log10_of_the_prefactor_of_exp(−ΔH/RT)_per_s": 17.7}}}, "species": [{"species": "Ru(CO)4(SMe2)", "name": "tetracarbonyl(dimethyl sulfide)ruthenium", "formula": "C6H6O4RuS", "spin": "singlet", "spins_tried": ["singlet", "triplet"], "starts_relaxed": {"by the learned potential": 30, "by DFT, until clearly higher": 7}, "in_PBE0-D3(BJ)": {"bonds_to_the_centre": [{"ligand": "CO", "count": 3, "distances_Å": {"Ru–C": 1.933}, "bond_order": 0.82, "relaxed_force_constant_N_per_m": 232, "ligand's_intrinsic_charge_e": -0.22}, {"ligand": "CO", "count": 1, "distances_Å": {"Ru–C": 1.885}, "bond_order": 0.97, "relaxed_force_constant_N_per_m": 315, "ligand's_intrinsic_charge_e": -0.07}, {"ligand": "SMe2", "count": 1, "distances_Å": {"Ru–S": 2.419}, "bond_order": 0.39, "relaxed_force_constant_N_per_m": 127, "ligand's_intrinsic_charge_e": 0.3}], "angles_degrees": {"C–Ru–C": [91, 117, 121, 122], "C–Ru–S": [88, 89, 90, 180]}, "centre's_charge_e": {"intrinsic": 0.45, "Bader": 0.67}, "dipole_moment_D": 4.99, "highest_filled_level_eV": -6.29, "orbital_gap_eV": 4.89, "zero_point_energy_kJ_per_mol": 291.0, "entropy_at_298_K_J_per_mol_K": 520, "strongest_harmonic_infrared_bands_[cm⁻¹,km/mol]": [[599, 156], [2046, 1289], [2061, 1294], [2086, 430], [2159, 477]], "atoms_Å": "Ru 0.000 0.000 0.000; C -0.707 0.386 -1.758; O -1.110 0.627 -2.800; C 0.778 -1.750 0.264; O 1.254 -2.778 0.421; C 1.676 0.725 -0.469; O 2.687 1.171 -0.744; C -0.163 1.260 1.449; O -0.281 2.000 2.315; C -2.102 -1.363 2.336; S -2.150 -0.937 0.593; C -3.339 0.406 0.646; H -3.084 -1.725 2.642; H -1.367 -2.157 2.450; H -1.803 -0.504 2.934; H -4.302 0.019 0.978; H -2.992 1.200 1.306; H -3.428 0.791 -0.368"}}, {"species": "Ru(CO)3(SMe2)", "name": "tricarbonyl(dimethyl sulfide)ruthenium", "formula": "C5H6O3RuS", "spin": "singlet", "spins_tried": ["singlet", "triplet"], "starts_relaxed": {"by the learned potential": 30, "by DFT, until clearly higher": 5}, "in_PBE0-D3(BJ)": {"bonds_to_the_centre": [{"ligand": "CO", "count": 1, "distances_Å": {"Ru–C": 1.87}, "bond_order": 1.06, "relaxed_force_constant_N_per_m": 319, "ligand's_intrinsic_charge_e": -0.07}, {"ligand": "CO", "count": 2, "distances_Å": {"Ru–C": 1.89}, "bond_order": 1.02, "relaxed_force_constant_N_per_m": 267, "ligand's_intrinsic_charge_e": -0.18}, {"ligand": "SMe2", "count": 1, "distances_Å": {"Ru–S": 2.364}, "bond_order": 0.41, "relaxed_force_constant_N_per_m": 111, "ligand's_intrinsic_charge_e": 0.25}], "angles_degrees": {"C–Ru–C": [90, 136], "C–Ru–S": [95, 166]}, "centre's_charge_e": {"intrinsic": 0.18, "Bader": 0.55}, "dipole_moment_D": 5.65, "highest_filled_level_eV": -6.25, "orbital_gap_eV": 4.24, "zero_point_energy_kJ_per_mol": 270.3, "entropy_at_298_K_J_per_mol_K": 475, "strongest_harmonic_infrared_bands_[cm⁻¹,km/mol]": [[459, 40], [625, 48], [2030, 1736], [2056, 668], [2132, 664]], "atoms_Å": "Ru 0.000 0.000 0.000; C 1.847 0.102 -0.275; O 2.980 0.183 -0.401; C -0.276 1.334 -1.311; O -0.468 1.966 -2.248; C 0.102 -1.887 0.028; O 0.119 -3.016 -0.179; C -3.333 1.012 -0.213; S -2.206 0.093 0.843; C -3.038 -1.501 0.835; H -3.380 0.565 -1.205; H -2.945 2.025 -0.289; H -4.321 1.031 0.246; H -2.452 -2.171 1.462; H -3.089 -1.901 -0.176; H -4.037 -1.387 1.254"}}, {"species": "CO", "name": "carbon monoxide", "formula": "CO", "smiles": "[C-]#[O+]", "spin": "singlet"}], "run_times": ["search over shapes, conformers and spins, with the learned potential OrbMol-v2, 3 runs (2 to 18 atoms): 11 to 125 s each on 4 vCPUs (AMD EPYC, Intel Xeon).", "PBE0-D3(BJ) relaxations and vibrations, in the DFT code, 2 runs (16 to 18 atoms): 751 to 1,605 s each on 8 vCPUs (AMD EPYC).", "single points in four functionals, with PBE0's charges and bond orders, in the DFT code, 2 runs (16 to 18 atoms): 172 to 206 s each on 8 vCPUs (AMD EPYC).", "PBE0-D3(BJ) relaxations and vibrations, in the DFT code (2 atoms): 6 s on 4 vCPUs (AMD EPYC).", "single points in four functionals, with PBE0's charges and bond orders, in the DFT code (2 atoms): 9 s on 4 vCPUs (AMD EPYC).", "PBE0 single points without and with spin–orbit coupling, in the DFT code, 2 runs (16 to 18 atoms): 17 s each on 8 vCPUs (AMD EPYC).", "CCSD(T) in a triple-zeta basis, and MP2 in a quadruple-zeta one, in the DFT code (18 atoms): 27 s on one H200.", "CCSD(T) in a triple-zeta basis, and MP2 in a quadruple-zeta one, in the DFT code (16 atoms): 728 s on 16 vCPUs (AMD EPYC).", "PBE0 single points without and with spin–orbit coupling, in the DFT code (2 atoms): 3 s on 4 vCPUs (AMD EPYC).", "CCSD(T) in a triple-zeta basis, and MP2 in a quadruple-zeta one, in the DFT code (2 atoms): 3 s on 4 vCPUs (AMD EPYC).", "PBE0-D3(BJ) single points of the two unrelaxed fragments, in the DFT code (16 atoms): 22 s on 8 vCPUs (AMD EPYC)."]}